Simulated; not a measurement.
{"formula": "Sc4RuGa3", "space_group": "Pmm2", "property": "orbital make-up of the electronic states", "method": {"name": "r²SCAN, with Löwdin's projections of the states", "program": "our DFT code", "known_error": "In our tests on 61 crystals, our DFT code and VASP agreed within 0.05 eV on a centre and 1 point on a share nine times in ten, but another choice of orbitals often changes a share by 10 to 60% of itself, and typically moves a centre by 0.1 eV, or by 0.3 for an early metal's d and 0.7 for a metal's p."}, "notes": ["Our DFT code projects the states on free atoms' orbitals, made orthogonal by Löwdin's method, and our own script averages over energy, so counts and shares are approximate.", "A shell's centre is the mean energy of the middle 80% of its filled states, over all its element's atoms, and its marks are the means around their 10% and 90% points. Its count includes its share of the bonds, so a formally empty shell has one too.", "Energies are from the Fermi level, and states are counted down to −12 eV, or −17 for Sc 3d, Ga 4s and Ga 4p. A shell may have gaps between its marks, so its centre is a mean and needn't be a level. Weight in a distant band can pull a mark far out, and the centre too.", "Densities of states are of both spins, and are converged to about 5%, except beside narrow peaks and in dips. Those at the Fermi level are averaged over about 0.1 eV, so beside a steep edge they take in its tail.", "The rest of the states lies in shells that aren't named, such as most elements' outer s, or in no orbital, as between the atoms. Most metals' empty p shells aren't projected on, so their neighbours' counts and shares take in part of that weight.", "The d shell of Sc is wide enough to take in part of the neighbours' states, so its weight in the filled states and at the Fermi level can be too high."], "caution": "The crystal's structure or ground state is in some doubt; see the notes after the results.", "structure": {"cell": {"a": 3.465, "b": 4.221, "c": 10.377}, "sites": [["Sc", "1a", 0, 0, 0], ["Sc", "1b", 0, 0.5, 0.3241], ["Sc", "1c", 0.5, 0, 0.5329], ["Sc", "1d", 0.5, 0.5, 0.8103], ["Ru", "1a", 0, 0, 0.743], ["Ga", "1b", 0, 0.5, 0.5916], ["Ga", "1c", 0.5, 0, 0.244], ["Ga", "1d", 0.5, 0.5, 0.093]], "relaxed_in": "r²SCAN", "starting_structure": "a calculated one from the Alexandria database"}, "values": {"filled_shells": {"Sc 3d": {"electrons_per_atom": 1.8, "centre_eV": -1.6, "lower_mark_eV": -4.7, "upper_mark_eV": -0.2}, "Ru 4d": {"electrons_per_atom": 7.5, "centre_eV": -2.06, "lower_mark_eV": -3.1, "upper_mark_eV": -1.0}, "Ga 4s": {"electrons_per_atom": 1.2, "centre_eV": -6.59, "lower_mark_eV": -8.6, "upper_mark_eV": -2.9}, "Ga 4p": {"electrons_per_atom": 2.5, "centre_eV": -2.45, "lower_mark_eV": -5.9, "upper_mark_eV": -0.5}}, "states_at_the_fermi_level_per_eV_per_atom": 0.66, "mean_states_per_eV_per_atom_in_ranges_from_the_fermi_level": {"−1.5 to 0 eV": 0.68, "−0.3 to 0 eV": 0.72, "0 to 0.3 eV": 0.68, "0 to 1.5 eV": 0.74}, "shares_at_the_fermi_level_percent": {"Sc 3d": 61, "Ga 4p": 19, "Ru 4d": 9, "Ga 4s": 1, "the rest": 10}, "states_at_the_fermi_level_per_eV_per_atom_of_its_element": {"Sc 3d": 0.8, "Ru 4d": 0.48, "Ga 4s": 0.022, "Ga 4p": 0.34}}, "ground_state": {"method": "r²SCAN", "program": "our DFT code", "energy_above_hull_meV_per_atom": 79, "magnetic_order": "none"}, "notes_on_the_results": {"notes": ["Within 1.5 eV of the Fermi level the density of states, per eV and atom and averaged over about 0.1 eV, is highest (1.17) at the lower end of that range. Within 1.5 eV of the Fermi level it is lowest (0.38) at −0.90 eV.", "The remaining notes are on the crystal's structure and ground state.", "Another structure of this formula, one from Alexandria in space group P4/mmm, lies 68 meV per atom below the crystal."]}, "run_times": {"this_property": ["Our DFT code, r²SCAN single point with density of states (8 atoms, 360 k-points, 2,128-point k-mesh for the density of states): 63 s on 16 vCPUs (Intel Xeon)."]}}